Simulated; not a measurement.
{"formula": "Ni6GaSe2", "space_group": "I4mm", "property": "magnetic ground state among collinear orders", "method": {"name": "r²SCAN", "program": "dft", "known_error": "On metals of V to Ni other than oxides and halides in our tests, it told rightly whether a magnet has a net moment or is an antiferromagnet in 82 of 96, made strong magnets' net moments 14% too large on average, and gave moments to 13 of 22 that have no magnetic order. Its competing phases and elements may have used any of our builds. Put on one zero, their energies agreed within 0.13 meV per atom in nine of ten, but about one magnetic run in fifty ended in another state."}, "notes": ["The moments are spins alone, and a site's is that within a sphere whose radius is about 0.4 of its atom's shortest bond.", "A label such as Ni2 counts that element's sites, in the structure's order.", "Moments that are too large can reverse the polarisation's sign, as they do in iron.", "In our tests r²SCAN made most magnetic metals' net moments too large, a few by over half. A weak moment can be several times too large, and even a large one may not be real."], "caution": "Some of these results are doubtful; see the notes after them.", "values": {"magnetic_order": "ferrimagnetic", "kind_of_order_is_decided_in_this_method": false, "net_moment_μB_per_formula_unit": 0.27, "magnetisation_T": 0.027, "site_moments_μB": {"Ni2": [0.23, -0.32], "Ni3": -0.11, "Ni4": 0.27}, "spin_polarisation_at_fermi_level_percent": -13, "list_of_orders": [{"order": "the ground state's order (spins opposed in half of the Ni2–Ni4 pairs at 2.65 Å, half of the Ni2–Ni2 pairs at 3.57 Å and all at 5.06 Å)", "energy_meV_per_magnetic_atom": -0.2}, {"order": "spins opposed in half of the Ni2–Ni4 pairs at 2.65 Å and all of the Ni2–Ni2 pairs at 5.06 Å (0.3 μB on only 5/6 of the Ni)", "energy_meV_per_magnetic_atom": -0.2}, {"order": "parallel spins (0.3 μB on only 2/3 of the Ni)", "energy_meV_per_magnetic_atom": 0}]}, "structure": {"cell": {"a": 3.575, "c": 18.427}, "sites": [["Ni", "2a", 0, 0, 0], ["Ni", "2a", 0, 0, 0.2978], ["Ni", "4b", 0, 0.5, 0.0952], ["Ni", "4b", 0, 0.5, 0.404], ["Ga", "2a", 0, 0, 0.4993], ["Se", "2a", 0, 0, 0.1738], ["Se", "2a", 0, 0, 0.8167]], "relaxed_in": "r²SCAN", "starting_structure": "a calculated one, made by putting other elements into a structure from the Materials Project or the Crystallography Open Database and relaxing it with the learned potential PET-OMat"}, "ground_state": {"method": "r²SCAN", "program": "dft", "energy_above_hull_meV_per_atom": 51}, "notes_on_the_results": {"notes": ["By their coarse meshes of k-points, the list's energies can be several meV off.", "The polarisation is averaged over about 0.1 eV, and is negative since it favours the minority spin.", "The magnetic order is undecided, since the lowest states are too close to rank with confidence. The values are for one of them. Spins are parallel out to 2.53 Å, and opposed in half of the Ni2–Ni4 pairs at 2.65 Å and in half of the Ni2–Ni2 pairs at 3.57 Å. The pairs that Se bridges at over 140° are Ni–Se–Ni at 5.06 Å (164°), all opposed. DFT often gives a metal weak moments that the real one lacks, so this one's may not be real.", "This is the lowest state found from ten collinear starts. The list's distances and energies, per magnetic atom, are from rougher runs with fewer k-points, on the structure relaxed from parallel spins. With the full k-points, and relaxed only where that promised a gain, this state lies 0.3 meV per magnetic atom below parallel spins. Relaxing this order promised next to no gain, so its structure is the one to which the parallel start relaxed. The list leaves out further states, from +0.1 up. The atoms that count as magnetic here are half of the Ni."]}}